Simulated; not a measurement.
{"formula": "Cs6Au2Br3Cl", "space_group": "C2/m", "property": "spin–orbit splittings at the band edges", "method": {"name": "r²SCAN with spin–orbit coupling", "program": "dft", "known_error": "In our tests on 11 semiconductors with no atom heavier than tellurium, r²SCAN's split-off energies were typically 5% under the measured ones (in Carrier and Wei, arXiv:cond-mat/0403409), while its gaps are usually too narrow, and its spin splittings have had only one test against measurement (Sakano et al., arXiv:1205.3005)."}, "notes": ["The bands, and so the gap, were made self-consistent with spin–orbit coupling, with no atom moved.", "The crystal has an inversion, which with time reversal keeps every level twofold, so no band's spins are split.", "Coordinates of k are in the reciprocal axes of the conventional cell.", "The remaining notes are on the crystal's structure and ground state.", "In our tests on compounds of Rh, Ir, Pd, Pt or Au with oxygen or a halogen, the gap in r²SCAN+rVV10 was typically 30 to 50% narrower than HSE06's, which may itself be too wide."], "values": {"r²SCAN_gap_without_the_coupling_eV": 3.55, "r²SCAN_gap_with_the_coupling_eV": 3.5, "valence_top_at": "near k = (0.4, 0.48, −0.52)", "conduction_bottom_at": "zone-boundary point k = (1, 0, −0.5)", "valence_spin_splitting_meV": 0, "valence_spin_splitting_coefficient_α_eV_Å": 0, "conduction_spin_splitting_meV": 0, "conduction_spin_splitting_coefficient_α_eV_Å": 0}, "structure": {"cell": {"a": 22.041, "b": 5.038, "c": 10.136, "beta": 103.49}, "sites": [["Cs", "4i", 0.1632, 0, 0.5842], ["Cs", "4i", 0.1668, 0, 0.0851], ["Cs", "4i", 0.4999, 0, 0.7411], ["Au", "4i", 0.3335, 0, 0.1648], ["Br", "2a", 0, 0, 0], ["Br", "4i", 0.332, 0, 0.6636], ["Cl", "2c", 0, 0, 0.5]], "relaxed_in": "r²SCAN+rVV10", "starting_structure": "a calculated one from the Alexandria database"}, "ground_state": {"method": "r²SCAN+rVV10", "program": "dft", "energy_above_hull_meV_per_atom": 67, "magnetic_order": "none"}, "notes_on_the_results": {"notes": ["Without the coupling, neither edge is a threefold level that lies clear of the other bands, so no split-off energy is given."]}, "run_times": {"this_property": ["r²SCAN single point, 2 runs (12 atoms): 11 s (25 k-points) and 56 s (80 k-points) on 4 vCPUs.", "r²SCAN single point with band energies, 2 runs (12 atoms, 25 k-points): 18 s (bands at 50 k-points) and 19 s (bands at 29 k-points) on 16 vCPUs (Intel Xeon).", "r²SCAN single point with band energies (12 atoms, 25 k-points, bands at 22 k-points): 10 s on 4 vCPUs (AMD EPYC).", "r²SCAN+SOC single point with band energies (12 atoms, 25 k-points, with a search for the band edges over many further k-points): 33 s on 16 vCPUs (Intel Xeon).", "Together these used 24 vCPU-minutes."]}}